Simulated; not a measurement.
{"formula": "Ce2PdCuSb4", "space_group": "P-4m2", "property": "Bader charges", "method": {"name": "r²SCAN+rVV10, with Bader's analysis of the density", "program": "our DFT code", "known_error": "In our tests on over 100 crystals, our DFT code's and VASP's mean charges of an element differed by 0.01 e in the median, and by about 0.3 e at most, in perchlorates, where our DFT code's match a calculation with all the electrons."}, "notes": ["A Bader charge is not an oxidation state: in a salt it's usually smaller, and in an alloy it also counts how the atoms share the space.", "Our own script averages the atoms' charges, and gives any maximum of the density on a bond between two like atoms of a non-metal or metalloid to those atoms.", "Electrons between the atoms, as in an electride, count as an atom's unless the density has a maximum there.", "The values leave out spin–orbit coupling.", "The remaining notes are on the crystal's structure and ground state.", "r²SCAN leaves the 4f electron of trivalent Ce at the Fermi level, which can make an insulator a metal. A partly filled 4f shell has several states in r²SCAN, and a calculation can end in one that is up to 0.1 eV per atom above the lowest.", "r²SCAN+rVV10 can give a metal moments that are too large, or that the real one lacks, and can choose the wrong order."], "values": {"mean_charges_e": {"Ce": 1.48, "Pd": -0.66, "Cu": -0.06, "Sb": -0.56}, "mean_basin_volumes_Å3": {"Ce": 21.2, "Pd": 19.6, "Cu": 14.6, "Sb": 28.9}}, "structure": {"cell": {"a": 4.376, "c": 10.022}, "sites": [["Ce", "2g", 0, 0.5, 0.2482], ["Pd", "1a", 0, 0, 0], ["Cu", "1b", 0.5, 0.5, 0], ["Sb", "1c", 0.5, 0.5, 0.5], ["Sb", "1d", 0, 0, 0.5], ["Sb", "2g", 0, 0.5, 0.8456]], "relaxed_in": "r²SCAN+rVV10", "starting_structure": "a calculated one from the Open Quantum Materials Database"}, "ground_state": {"method": "r²SCAN+rVV10", "program": "our DFT code", "energy_above_hull_meV_per_atom": 0, "magnetic_order": "antiferromagnetic"}, "run_times": {"this_property": ["Our DFT code, r²SCAN+rVV10 single point with Bader charges (16 atoms, 240 k-points, spin-polarised): 3.7 min on 16 vCPUs (Intel Xeon)."]}}